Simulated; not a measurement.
{"formula": "BeZnGe2As4", "space_group": "I-42m", "property": "Seebeck coefficient against doping and temperature", "of": {"carriers": "holes"}, "method": {"name": "Boltzmann equation at a constant relaxation time, on HSE06's bands with spin–orbit coupling, as our own script fitted them to its levels and r²SCAN's", "program": "The DFT code and BoltzTraP2 26.3.1", "known_error": "In our tests on five undoped semimetals at 300 K, it had the wrong sign in two, and missed the measured coefficients by 8 to 79 μV/K, while it gave another, Fe₂VAl, a false gap of about 1 eV. In later tests with the DFT code on ScAs and WSi₂, whose bands overlap by over 1 eV, it had the right signs, and missed their small coefficients by up to 7 μV/K. In our tests on 16 doped crystals with gaps under 1 eV in r²SCAN, it missed 66 measured coefficients by 20 μV/K in the median, and nine in ten by under 70."}, "notes": ["BoltzTraP2 interpolated the bands from 262 k-points that symmetry leaves distinct, and misses further points near the edges by about 1 meV.", "The undoped values hang on the gap, and the coefficient above all on the assumption that electrons and holes have the same relaxation time. At 300 K they hold only for a perfect crystal, since a real one's defects can outnumber so few carriers.", "Each mass is that of one parabolic band with as many holes and the same conductivity or Seebeck coefficient. Those are of the holes alone, and count the undoped crystal's own among them.", "The values without an axis are for grains of all orientations side by side.", "While one sign of carrier conducts, the coefficient depends on how the relaxation time changes with energy, and not on its length. The second set of values has scattering in proportion to the density of states, which in doped crystals missed measurements by more, nearly always falling short, and sometimes had the wrong sign.", "Doping only moves the Fermi level in the static crystal's bands, which is crude at 10²¹ per cm³. Phonon drag and polarons are left out, and whether the crystal can be so doped or so heated isn't calculated."], "caution": "Some of these results are doubtful; see the notes after them.", "values": {"net_doping_per_cm3": [1e+18, 1e+19, 1e+20, 1e+21], "seebeck_coefficient_microvolt_per_K": {"300 K": [351, 192, 98, 35], "600 K": [284, 325, 176, 69], "900 K": [-73, 288, 233, 100]}, "seebeck_coefficient_with_scattering_by_density_of_states_microvolt_per_K": {"300 K": [230, 78, 38, 14], "600 K": [17, 182, 81, 29], "900 K": [-233, 10, 120, 45]}, "seebeck_coefficient_by_axis_microvolt_per_K": {"a": {"300 K": [342, 186, 98, 34], "600 K": [282, 321, 173, 67], "900 K": [-79, 282, 230, 98]}, "c": {"300 K": [377, 209, 98, 37], "600 K": [289, 336, 181, 73], "900 K": [-58, 302, 241, 104]}}, "conductivity_over_relaxation_time_1e18_per_ohm_m_s": {"300 K": [0.091, 0.79, 6.4, 59], "600 K": [0.099, 0.7, 6.4, 59], "900 K": [0.56, 0.79, 6.3, 58]}, "conductivity_over_relaxation_time_by_axis_1e18_per_ohm_m_s": {"a": {"300 K": [0.1, 0.86, 6.7, 59], "600 K": [0.1, 0.73, 6.6, 58], "900 K": [0.59, 0.82, 6.4, 57]}, "c": {"300 K": [0.068, 0.66, 5.9, 60], "600 K": [0.087, 0.62, 5.9, 60], "900 K": [0.5, 0.73, 5.9, 59]}}, "undoped_seebeck_coefficient_microvolt_per_K": {"300 K": -277, "600 K": -186, "900 K": -133}, "undoped_seebeck_coefficient_with_scattering_by_density_of_states_microvolt_per_K": {"300 K": -347, "600 K": -306, "900 K": -243}, "undoped_seebeck_coefficient_by_axis_microvolt_per_K": {"a": {"300 K": -249, "600 K": -185, "900 K": -138}, "c": {"300 K": -346, "600 K": -187, "900 K": -120}}, "undoped_conductivity_over_relaxation_time_1e18_per_ohm_m_s": {"300 K": 0.00079, "600 K": 0.09, "900 K": 0.6}, "undoped_conductivity_over_relaxation_time_by_axis_1e18_per_ohm_m_s": {"a": {"300 K": 0.00085, "600 K": 0.095, "900 K": 0.63}, "c": {"300 K": 0.00069, "600 K": 0.08, "900 K": 0.54}}, "undoped_carriers_of_each_sign_per_cm3": {"300 K": 2600000000000000.0, "600 K": 3.4e+17, "900 K": 2.5e+18}, "fermi_level_below_the_valence_band_top_eV": {"300 K": [-0.03, 0.04, 0.16, 0.44], "600 K": [-0.14, -0.02, 0.13, 0.43], "900 K": [-0.21, -0.11, 0.09, 0.41]}, "conductivity_mass_in_electron_masses": {"300 K": [0.31, 0.35, 0.44, 0.48], "600 K": [0.4, 0.41, 0.44, 0.48], "900 K": [0.43, 0.44, 0.45, 0.49]}, "seebeck_mass_in_electron_masses": {"300 K": [0.33, 0.42, 0.75, 1.2], "600 K": [0.6, 0.64, 0.83, 1.2], "900 K": [0.81, 0.82, 0.93, 1.2]}, "highest_power_factor_over_relaxation_time_1e10_W_per_m_K2_s": {"300 K": 7.6, "600 K": 28, "900 K": 57}, "doping_at_that_power_factor_per_cm3": {"300 K": 4e+20, "600 K": 9e+20, "900 K": 1e+21}, "seebeck_coefficient_at_that_power_factor_microvolt_per_K": {"300 K": 58, "600 K": 73, "900 K": 100}, "with_a_coefficient_of_at_least_100_microvolt_per_K": {"highest_power_factor_over_relaxation_time_1e10_W_per_m_K2_s": {"300 K": 6.0, "600 K": 27}, "doping_at_that_power_factor_per_cm3": {"300 K": 9e+19, "600 K": 4e+20}, "seebeck_coefficient_at_that_power_factor_microvolt_per_K": {"300 K": 100, "600 K": 101}}, "gap_of_these_bands_eV": 0.37}, "structure": {"cell": {"a": 5.536, "c": 10.987}, "sites": [["Be", "2a", 0, 0, 0], ["Zn", "2b", 0, 0, 0.5], ["Ge", "4d", 0, 0.5, 0.25], ["As", "8i", 0.2367, 0.2367, 0.1157]], "relaxed_in": "r²SCAN", "starting_structure": "a calculated one from the Alexandria database"}, "ground_state": {"method": "r²SCAN", "program": "dft", "energy_above_hull_meV_per_atom": 15, "magnetic_order": "none"}, "notes_on_the_results": {"notes": ["The bands are r²SCAN's, corrected by a fit to HSE06's own levels at 37 k-points. Near the edges the fit misses a point that is left out of it by about 2 meV, on average.", "The bands have a gap of 0.37 eV, against next to no gap or overlap in r²SCAN with spin–orbit coupling. HSE06 was made self-consistent on a thin k-mesh, which can widen a narrow gap by about 0.05 eV.", "Within 0.3 eV of their top, the valence bands have maxima at Γ (one valley) and at Γ (one valley, 0.11 eV lower).", "The undoped crystal's own electrons and holes change the coefficient by 10 μV/K or more up to 10¹⁸ per cm³ at 600 K and up to 10¹⁹ at 900 K, and the second set's often at heavier doping and lower temperature too. Those values, of which some even have their sign reversed, hang on the gap, and on giving electrons and holes the same relaxation time.", "The highest power factor is sought among the dopings of 10¹⁷ to 10²¹ per cm³ that give the coefficient the carriers' own sign, and leave the Fermi level within 0.5 eV of the gap. At 900 K it is still rising at one of those limits. At 300 and 600 K its coefficient is under 100 μV/K in size, so the carriers' own conduction of heat would leave a poor thermoelectric.", "The remaining notes are on the crystal's structure and ground state.", "In r²SCAN, a gap as narrow as this crystal's is often half the real one, or less."]}, "run_times": {"this_property": ["r²SCAN+SOC single point with band energies, 6 runs (8 atoms, 392 k-points): from 15 s (bands at 6 k-points) to 35 s (bands at 115 k-points) on 16 vCPUs, summing to 2.4 min.", "Gaussian-process model of a hybrid's correction to the bands, 3 runs: 1 s each on 4 vCPUs (AMD EPYC), summing to 3 s.", "HSE06+SOC single point with band energies, 2 runs (8 atoms, 3×3×3 k-mesh, light settings): 92 s (bands at 13 k-points) and 2.1 min (bands at 18 k-points) on 16 vCPUs (AMD EPYC).", "BoltzTraP2, band interpolation and Boltzmann transport (8 atoms, 10 bands, 262 irreducible k-points): 11 s on 4 vCPUs (AMD EPYC).", "BoltzTraP2, band interpolation and search for valleys (8 atoms, 10 bands, 262 irreducible k-points): 9 s on 4 vCPUs (AMD EPYC).", "Together these used 98 vCPU-minutes."]}}